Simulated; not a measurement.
{"property": "XPS core-level shifts at a defect", "host": "monoclinic HfO₂", "formula": "HfO2", "space_group": "P2_1/c", "defect": "In on a site of Hf next to a vacancy of O", "symbol": "In_Hf–v_O(+1)", "charge": 1, "series": ["Core-level shifts of In in monoclinic HfO₂", "Core-level shifts of the host's atoms around a guest on a site of Hf next to a vacancy of O in monoclinic HfO₂"], "method": "Every value is calculated by DFT, and not measured, in the plane-wave PAW program VASP 6.6.1. The cell has 144 sites, on a lattice from r²SCAN in our DFT code, with one mean-value k-point, a cutoff of 410 eV and the PAW files Hf_sv_GW, In_d and O. The start is the lowest state of this charge in an earlier search of many sites, shapes and spins, in r²SCAN and HSE06. Its relaxation is in the meta-GGA r²SCAN, as a closed shell. That state's bonds, charges and core levels are used to choose at most three atoms, within 5.5 Å of the defect. On that structure, r²SCAN, the screened hybrid HSE06 and the GGA PBEsol give each one's binding energy as the difference of two total energies (ΔSCF), without and with a whole core hole. Its electron leaves the cell, the valence electrons relax, and the atoms and the other core electrons are held. The hole has no spin, and there is no spin–orbit coupling. Such an energy holds a constant of the PAW file, so only its shift is given, from a reference in the same supercell. Our own code aligns each cell with the perfect one by its far atoms' core levels, and takes out the potential of a charged defect's images, as Kumagai and Oba's point charges (Phys. Rev. B 89, 195205) in the crystal's calculated static permittivity. Bader charges are from critic2, with the smooth valence density summed in the whole density's basins, so they can differ from all-electron ones. The warm-ups start from neutral atoms' density, which in a charged cell draws a harmless warning from VASP's mixer (BRMIX).", "definitions": "A positive shift is to a higher binding energy. It's that between two peaks of one sample, with one Fermi level, in the limit of few defects. A defect that moves the Fermi level also moves all the peaks together, which isn't counted. A charged defect's own potential is counted, with no screening by free carriers or by a nearby defect of the other sign. The initial-state part is from the Kohn–Sham core level in the ground state, and the screening part is the rest, which is negative where the electrons screen the hole better than at the reference. The final state is the one that an SCF with a closed shell reached, and there are no satellites, widths or intensities. Few atoms lie beside a dilute defect, so a shift doesn't show that its peak could be seen. A small v is a vacancy.", "lab_check": "This method missed its lab check, whose mark was a mean miss of 25%. On 36 shifts of a host's atom with one or two known bonds changed, r²SCAN's mean miss was 0.63 eV, or 56% of the measured shifts' mean size (59% in HSE06 and 52% in PBEsol). Of the 34 that were measured at 0.3 eV or more, it gave 33 the right sign and 1 almost no shift, but it gave the smaller shift of Si–H in silicon the wrong sign. All are lines of O, C, Si, Ge or As, so no metal's line was checked, and none was measured at a lone defect in a bulk crystal. They are of the same bond at a surface, at an interface or in a film, where its strain, screening and charge differ. Our shift was too large in 13 of the 14 where our defect was charged (mostly O–H), and too small in 15 of the 22 where it was neutral. On 6 shifts between two forms of a guest, mostly in heavily doped or implanted samples, r²SCAN's mean miss was 2.55 eV (89%), with every sign right. Most of that miss is from two shifts in SiO₂ between forms of opposite charge, which it made about 2.5 times too large.", "known_error": "In our tests in r²SCAN, a cell about twice as large moved 35 shifts at 16 charged defects by a mean 0.02 eV (1.5% of their mean size) and at most 0.08, and 12 shifts at 6 neutral ones by a mean 0.04 eV (6%) and at most 0.15, at a deep defect in silicon. A cutoff of 600 eV with harder PAW files for the light elements moved 20 shifts by a mean 0.01 eV (0.7%). Like atoms' core levels in the perfect cells differ by up to 0.04 eV, and mostly by under 0.01, so a shift of under 0.1 eV means little. Searching 61 defects again, with three times the random moves, found a lower state at 7 of their 183 stable charges (4%).", "notes": ["In our tests on a few gas molecules, this PAW file for Hf, with its frozen core, made Hf 4f shifts from the HfO₂ molecule's line about 0.3 eV (19%) larger than all-electron ΔSCF's in PySCF."], "lines": [{"line": "In 3d", "atom": "In1", "which": "the defect's own In", "neighbours_in_r²SCAN": "6 O at 2.09 to 2.27 Å", "Bader_charge_in_r²SCAN_e": 1.94, "against": "the line of In_Hf(-1) in the same crystal", "shift_eV": {"r²SCAN": 0.83, "HSE06": 0.87, "PBEsol": 0.8}, "agreement_between_methods": "The three methods agree on the sign. They span 0.07 eV, or 8% of their mean size.", "parts_in_r²SCAN_eV": {"initial_state": 0.89, "screening": -0.06}, "alignment_and_images_included_in_r²SCAN_eV": 0.33, "reference_sites_in_r²SCAN": [{"neighbours": "7 O at 2.10 to 2.39 Å", "Bader_charge_e": 2.01}]}, {"line": "O 1s", "atom": "O5", "which": "the O whose bonds the defect changes most, or one of several such, which is on or near a site of its own, 2.2 Å from the nearest part of the defect", "neighbours_in_r²SCAN": "2 Hf at 2.00 to 2.11 Å and 1 In at 2.15 Å", "Bader_charge_in_r²SCAN_e": -1.28, "against": "the line of O on the same kind of site in the perfect crystal", "shift_eV": {"r²SCAN": 0.3, "HSE06": 0.3, "PBEsol": 0.27}, "shift_from_the_mean_line_of_all_its_sites_eV": {"r²SCAN": 0.05, "HSE06": 0.04, "PBEsol": 0.03}, "agreement_between_methods": "The three methods agree on the sign. They span 0.03 eV, or 10% of their mean size.", "parts_in_r²SCAN_eV": {"initial_state": 0.47, "screening": -0.17}, "alignment_and_images_included_in_r²SCAN_eV": 0.15, "reference_sites_in_r²SCAN": [{"share": 0.5, "neighbours": "4 Hf at 2.14 to 2.25 Å", "Bader_charge_e": -1.35, "shift_from_the_mean_eV": 0.24}, {"is_this_atom's": true, "share": 0.5, "neighbours": "3 Hf at 2.04 to 2.14 Å", "Bader_charge_e": -1.29, "shift_from_the_mean_eV": -0.24}]}, {"line": "Hf 4f", "atom": "Hf9", "which": "the Hf whose bonds the defect changes most, or one of several such, which is on or near a site of its own, 2.3 Å from the nearest part of the defect", "neighbours_in_r²SCAN": "6 O at 2.02 to 2.15 Å", "Bader_charge_in_r²SCAN_e": 2.61, "against": "the line of Hf in the perfect crystal", "shift_eV": {"r²SCAN": 0.41, "HSE06": 0.44, "PBEsol": 0.39}, "agreement_between_methods": "The three methods agree on the sign. They span 0.05 eV, or 12% of their mean size.", "parts_in_r²SCAN_eV": {"initial_state": 0.38, "screening": 0.03}, "alignment_and_images_included_in_r²SCAN_eV": 0.14, "reference_sites_in_r²SCAN": [{"neighbours": "7 O at 2.04 to 2.25 Å", "Bader_charge_e": 2.65}]}], "structure_in_r²SCAN": {"shape": "One In lies on a 7-fold site of Hf, with 6 O at 2.09 to 2.27 Å. A 3-fold site of O is empty, 2.18 Å from the In. The empty site of O is of kind 2 of 2, which has 3 Hf at 2.04 to 2.14 Å in the perfect crystal.", "largest_force_eV_per_Å": 0.03, "triplet_above_the_closed_shell_at_this_structure_and_k_point_eV": 4.01, "nearest_and_most_shifted_atoms": {"columns": "atom, x, y and z (Å from the defect's middle), Bader charge (e), and initial-state shift (eV; Hf 4f, In 3d and O 1s) from its own site in the perfect crystal, or for one of the defect's own atoms from its reference", "rows": ["In1 0.929 0.556 0.143 +1.94 +0.89", "O2 -0.434 1.950 0.905 -1.28 +0.09", "O3 1.470 -0.943 1.550 -1.32 +0.23", "O4 -2.879 -0.993 -0.934 -1.38 +0.76", "O5 0.010 1.125 -1.721 -1.28 +0.47", "O6 2.450 1.697 -0.906 -1.34 +0.01", "O7 1.898 -1.053 -1.081 -1.33 +0.11", "O8 2.004 1.630 1.824 -1.34 -0.08", "Hf9 -2.220 -2.236 0.666 +2.61 +0.38", "Hf10 -1.696 0.192 -2.190 +2.61 +0.25", "O11 -1.286 -1.266 2.272 -1.31 +0.46", "O12 -0.368 -3.034 0.744 -1.31 +0.41", "O13 -0.512 -1.402 -2.690 -1.31 +0.24", "O14 -2.713 1.640 -0.870 -1.36 +0.23", "O15 -3.710 -0.976 1.571 -1.36 +0.18", "Hf16 3.027 3.121 0.564 +2.66 +0.02", "O17 -2.339 1.589 -3.510 -1.33 +0.45", "Hf18 -3.873 -2.523 -2.484 +2.65 +0.44", "O19 -3.189 -3.627 1.781 -1.33 +0.64"]}, "references": {"In_Hf(-1)": "One In lies on a 7-fold site of Hf, with 7 O at 2.10 to 2.39 Å."}, "primitive_cell_Å": ["5.1136 0.0000 -0.0068", "0.0000 5.1816 0.0000", "-0.8647 0.0000 5.2237"], "supercell_matrix": [[-1, 2, -1], [1, 2, 1], [2, -1, -1]], "nearest_image_Å": 12.4}, "run_times": ["r²SCAN relaxation in VASP, with core levels and a triplet's single point, 2 runs (143 to 144 atoms): 991 to 1,255 s each on 16 vCPUs (AMD EPYC).", "r²SCAN relaxation of the perfect cell in VASP, with core levels and Bader charges (144 atoms): 341 s on 16 vCPUs (AMD EPYC).", "r²SCAN single point in VASP, and its Bader charges in critic2, 3 runs (143 to 144 atoms): 215 to 371 s each on 16 vCPUs (AMD EPYC).", "r²SCAN single points without a core hole and with each, in VASP, from a semilocal warm-up, 4 runs (143 to 144 atoms): 580 to 1,755 s each on 16 vCPUs (AMD EPYC).", "HSE06 single point without a core hole, in VASP, from a semilocal warm-up, 3 runs (143 to 144 atoms): 1,096 to 2,160 s each on 16 vCPUs (AMD EPYC, Intel Xeon).", "HSE06 single point with a core hole, in VASP, from a semilocal warm-up, 7 runs (143 to 144 atoms): 1,254 to 2,344 s each on 16 vCPUs (AMD EPYC, Intel Xeon).", "PBEsol single points without a core hole and with each, in VASP, from a semilocal warm-up, 4 runs (143 to 144 atoms): 286 to 683 s each on 16 vCPUs (AMD EPYC, Intel Xeon).", "PBEsol single point without a core hole, in VASP, from a semilocal warm-up (144 atoms): 222 s on 16 vCPUs (AMD EPYC)."]}